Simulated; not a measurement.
{"formula": "ZnAu2(CN)8·8H2O", "space_group": "P-1", "property": "Bader charges", "method": {"name": "r²SCAN+rVV10, with Bader's analysis of the density", "program": "our DFT code", "known_error": "In our tests on over 100 crystals, our DFT code's and VASP's mean charges of an element differed by 0.01 e in the median, and by about 0.3 e at most, in perchlorates, where our DFT code's match a calculation with all the electrons."}, "notes": ["A Bader charge is not an oxidation state: in a salt it's usually smaller, and in an alloy it also counts how the atoms share the space.", "Our own script averages the atoms' charges, and gives any maximum of the density on a bond between two like atoms of a non-metal or metalloid to those atoms.", "The values leave out spin–orbit coupling.", "The remaining notes are on the crystal's structure and ground state.", "In our tests on compounds of Rh, Ir, Pd, Pt or Au with oxygen or a halogen, the gap in r²SCAN+rVV10 was typically 30 to 50% narrower than HSE06's, which may itself be too wide."], "structure": {"cell": {"a": 6.369, "b": 8.289, "c": 10.159, "alpha": 93.61, "beta": 104.9, "gamma": 99.47}, "sites": [["Zn", "1a", 0, 0, 0], ["Au", "1f", 0.5, 0, 0.5], ["Au", "1g", 0, 0.5, 0.5], ["C", "2i", 0.01, 0.4241, 0.6832], ["C", "2i", 0.0967, 0.7309, 0.5893], ["C", "2i", 0.3233, 0.0063, 0.3081], ["C", "2i", 0.4531, 0.2246, 0.5519], ["O", "2i", 0.0151, 0.2547, 0.0304], ["O", "2i", 0.2613, 0.0285, 0.9123], ["O", "2i", 0.3974, 0.4476, 0.163], ["O", "2i", 0.4154, 0.7034, 0.0027], ["N", "2i", 0.0215, 0.3826, 0.7906], ["N", "2i", 0.1523, 0.8645, 0.642], ["N", "2i", 0.2242, 0.0099, 0.1966], ["N", "2i", 0.4291, 0.3553, 0.5834], ["H", "2i", 0.0195, 0.3016, 0.9439], ["H", "2i", 0.1461, 0.3202, 0.0986], ["H", "2i", 0.2307, -0.0051, 0.8148], ["H", "2i", 0.2672, 0.7299, 0.9752], ["H", "2i", 0.3834, 0.1248, 0.9384], ["H", "2i", 0.4051, 0.6181, 0.0651], ["H", "2i", 0.4702, 0.4932, 0.2576], ["H", "2i", 0.4975, 0.3906, 0.1259]], "relaxed_in": "r²SCAN+rVV10", "starting_structure": "a measured one from the Crystallography Open Database"}, "values": {"mean_charges_e": {"Zn": 1.45, "Au": 0.87, "C": 0.93, "O": -1.26, "N": -1.35, "H": 0.64}, "mean_basin_volumes_Å3": {"Zn": 8.7, "Au": 19.9, "C": 11.6, "O": 18.5, "N": 21.8, "H": 1.8}}, "ground_state": {"method": "r²SCAN+rVV10", "program": "our DFT code", "energy_above_hull_meV_per_atom": 298, "magnetic_order": "none"}, "notes_on_the_results": {"notes": ["The basins leave out 3% of the cell, where the density is under 0.001 electrons per bohr³.", "The remaining notes are on the crystal's structure and ground state.", "Its volume ends 6% smaller than in the measured structure from which it began. The calculation leaves out thermal and zero-point expansion."]}, "run_times": {"this_property": ["Our DFT code, r²SCAN+rVV10 single point with Bader charges (43 atoms, 90 k-points): 42 s on 16 vCPUs (AMD EPYC)."]}}